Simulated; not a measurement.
{"formula": "HgSc2S4", "space_group": "Fd-3m", "property": "spin–orbit splittings at the band edges", "method": {"name": "r²SCAN with spin–orbit coupling", "program": "dft", "known_error": "In our tests on 11 semiconductors with no atom heavier than tellurium, r²SCAN's split-off energies were typically 5% under the measured ones (in Carrier and Wei, arXiv:cond-mat/0403409), while its gaps are usually too narrow, and its spin splittings have had only one test against measurement (Sakano et al., arXiv:1205.3005)."}, "notes": ["The bands, and so the gap, were made self-consistent with spin–orbit coupling, with no atom moved.", "The crystal has an inversion, which with time reversal keeps every level twofold, so no band's spins are split."], "caution": "The crystal's structure or ground state is in some doubt; see the notes after the results.", "structure": {"origin_choice": 2, "cell": {"a": 10.793}, "sites": [["Hg", "8a", 0.125, 0.125, 0.125], ["Sc", "16d", 0.5, 0.5, 0.5], ["S", "32e", 0.2609, 0.2609, 0.2609]], "relaxed_in": "r²SCAN", "starting_structure": "a calculated one, made by putting other elements into a structure from the Materials Project or the Crystallography Open Database and relaxing it with the learned potential PET-OMat"}, "values": {"r²SCAN_gap_without_the_coupling_eV": 0.54, "r²SCAN_gap_with_the_coupling_eV": 0.52, "valence_top_at": "Γ", "conduction_bottom_at": "Γ", "valence_split_off_energy_eV": 0.06, "valence_spin_splitting_meV": 0, "valence_spin_splitting_coefficient_α_eV_Å": 0, "conduction_spin_splitting_meV": 0, "conduction_spin_splitting_coefficient_α_eV_Å": 0}, "ground_state": {"method": "r²SCAN", "program": "dft", "energy_above_hull_meV_per_atom": 0, "magnetic_order": "none"}, "notes_on_the_results": {"notes": ["Without the coupling, the valence edge at Γ is a threefold level. With it, the edge there is fourfold, counting spins, and a twofold level lies 60 meV lower, which is the split-off energy.", "Without the coupling, the conduction edge isn't a threefold level that lies clear of the other bands, so it gets no split-off energy.", "The remaining notes are on the crystal's structure and ground state.", "Without spin–orbit coupling, a narrow gap in r²SCAN of a compound of Sb, Te, Hg or Tl can be too wide as well as too narrow."]}, "run_times": {"this_property": ["r²SCAN+SOC single point with band energies (14 atoms, 4×4×4 k-mesh, with a search for the band edges over many further k-points): 5 s on 16 vCPUs (AMD EPYC)."]}}